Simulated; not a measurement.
{"formula": "VCo5", "space_group": "Cmmm", "property": "plasma frequency and Fermi velocity", "method": {"name": "r²SCAN", "program": "The DFT code and BoltzTraP2 26.3.1", "known_error": "In our tests on 28 metals, its plasma frequencies missed the measured ones by 13% in the median and were mostly too high, most of all in the magnets Fe and FeSn, at 1.7 and 2.6 times the measured."}, "notes": ["BoltzTraP2 interpolated the bands from 3406 irreducible k-points. The sums over the Fermi surface are at 300 K, without spin–orbit coupling. The plasma frequency is Drude's, unscreened. All electrons are taken to have one mean free path λ, which isn't calculated. Correlations that make electrons heavier are left out.", "These are the figures of the magnetic order that is given, and can change much with that order.", "The remaining notes are on the crystal's structure and ground state.", "r²SCAN puts the magnetic metals Cr, Fe and Co too low in energy beside many of their compounds, so one that has been made can seem unstable, most of all where that element is among its competing phases.", "r²SCAN can give a metal moments that are too large, or that the real one lacks, and can choose the wrong order."], "values": {"plasma_frequency_eV": 4.61, "rms_fermi_velocity_1e5_m_per_s": 3.48, "resistivity_times_mean_free_path_1e-16_ohm_m2": 8.95, "lowest_plasma_frequency_eV": 4.2, "highest_plasma_frequency_eV": 5.0, "resistivity_times_mean_free_path_along_best_axis_1e-16_ohm_m2": 7.76, "resistivity_times_mean_free_path_along_worst_axis_1e-16_ohm_m2": 10.3, "spin_polarisation_of_current_percent": -25}, "structure": {"cell": {"a": 3.508, "b": 10.745, "c": 3.515}, "sites": [["V", "2a", 0, 0, 0], ["Co", "2c", 0.5, 0, 0.5], ["Co", "4i", 0, 0.3319, 0], ["Co", "4j", 0, 0.1697, 0.5]], "relaxed_in": "r²SCAN", "starting_structure": "a calculated one from the Alexandria database"}, "ground_state": {"method": "r²SCAN", "program": "dft", "energy_above_hull_meV_per_atom": 55, "magnetic_order": "ferrimagnetic"}, "notes_on_the_results": {"notes": ["The plasma frequency is 5.00 eV along c, 4.59 along a and 4.20 along b, with a root mean square of 4.61.", "The resistivity times λ is 7.76 × 10⁻¹⁶ Ω m² along c, 9.15 along a and 10.3 along b, with a harmonic mean of 8.95.", "The mean plasma frequency is 2.82 eV for the majority spin and 3.65 eV for the minority spin, which add in squares. In these sums the two spins have 0.13 and 0.61 states per eV and atom, with root-mean-square velocities of 5.01 and 3.04 × 10⁵ m/s. With one relaxation time, the current's spin polarisation is 25%, in favour of the minority spin."]}, "run_times": {"this_property": ["r²SCAN single point with band energies, 13 runs (6 atoms, 1,344 k-points, spin-polarised): from 16 s (bands at 567 k-points) to 26 s (bands at 568 k-points) on 16 vCPUs (AMD EPYC), summing to 4.4 min.", "BoltzTraP2, band interpolation and Boltzmann transport, 3 runs (6 atoms): from 12 s (15 bands, 190 irreducible k-points) to 18 s (16 bands, 1,210 irreducible k-points) on 4 vCPUs (AMD EPYC), summing to 44 s.", "BoltzTraP2, band interpolation and Boltzmann transport (6 atoms, 17 bands, 3,406 irreducible k-points): 63 s on 32 vCPUs (AMD EPYC).", "Together these used 1.8 vCPU-hours."]}}